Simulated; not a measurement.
{"material": "amorphous Ga₂O₃", "defect": "Mg in place of Ga", "method": "These results are calculated by density functional theory, in the hybrid HSE06 unless a key names another functional. The film is modelled by 6 periodic cells, with no surface, which were chosen from 8 for a low energy and a wide gap. First the learned potential PET-MAD-S 1.6 quenched them from the melt at about 50 K/ps, with springs to keep hot anions from pairing. r²SCAN then aged each by keeping whichever of over 100 local disturbances lowered it, and r²SCAN+rVV10 relaxed it to zero stress. Plain r²SCAN then relaxed its atoms once more. Each site is a random Ga atom of a cell. The film only relaxes about the defect, and isn't melted or annealed with it, so an impurity that was there during growth may be bonded otherwise. Our plane-wave PAW DFT code relaxed each charge at fixed volume and spin, first in r²SCAN (500 eV) from distorted starts and from the neighbouring charges' structures, and then in HSE06 (450 eV) from the best of those, at the k-point (¼, ¼, ¼), with Γ too for the band edges. Spin–orbit coupling and zero-point motion are left out. Charged cells have Kumagai and Oba's correction, and vertical levels that of Gake et al., both in our own code, with the film's dielectric constants from perturbation theory in r²SCAN, at Γ in one to three of its cells.", "known_error": "In our tests, mostly on vacancies, H and main-group guests in oxides and nitrides, a site's thermodynamic level in HSE06 moved by 0.05 eV in VASP at the same structures (root mean square), by 0.2 in a cell four times as large, and by 0.2 with 60% more starts, which moved a mean of six sites by 0.1. Most hardly moved, and a few by 1 eV or more. Those starts moved HSE06's vertical levels by 0.4 eV, and formation energies in both HSE06 and r²SCAN by 0.2, apart from two sites in Si₃N₄. Where we compared them, HSE06's gaps of such cells lay from about 1.5 eV under measured ones (SiO₂ and AlN) to about 1 over (Nb₂O₅), so whether a level near an edge is in a real film's gap isn't settled.", "check_against_measurements": "In HSE06, eleven vertical levels in amorphous oxides were 0.9 eV from measured absorption, photoemission and detrapping energies (root mean square), which misses our bar of 0.6, though an absorption also has the attraction that these leave out. The error in a change was 1.2 eV, against 2.1 for predicting none. HSE06's thermodynamic levels in two silicate glasses failed against redox potentials in melts: under 80% of pairs were in order, and changes were worse than predicting none. A melt compensates each charge and these cells don't, and the errors follow the defect's charge, by about 1 eV for each unit.", "definitions": "A level is the Fermi level at which two relaxed charges are equal in energy, whatever barrier lies between them. A vertical level keeps the atoms of its first charge, and has no attraction between electron and hole. Each method's edges are its own highest filled and lowest empty levels of the same cell with nothing added. They can be tail states, and they and the film's own traps can lie on the miscoordinated atoms that a fast quench leaves. U is the level at which a charge gains an electron less that at which it loses one. It is given only at sites where every carrier is on or beside the defect, and the spin on the Mg changes in both steps with no bond between anions made or broken, so its mean needn't be the difference of the mean levels. A carrier counts as spread if under about half of it lies in a sphere of 15 atoms' volume. So small a cell can't hold a shallow, hydrogen-like state. A state with no unpaired electron is spin-restricted. Each method has its own state of each charge, which is the lowest that it found, except that one with a spread carrier has to be 0.7 eV lower to count, and one with a carrier trapped elsewhere 0.5 eV. Charges that weren't tried can be lower, as the film itself can trap further carriers. A bond is any contact within 0.45 Å of the covalent radii's sum that no third atom bridges at over 80°. Formation energies have the Fermi level at the method's own valence edge, and exchange atoms with hcp Mg and α-Ga. They leave out what the glass itself gained, where undoing the defect shows a gain. If the Mg held all the change, its formal valence would be the charge plus 3. An atom's spin or share is that in its Voronoi cell.", "charges_tried": ["0", "−1"], "site": "5 of 6", "place_angstrom": [8.71, 1.4, 6.09], "bonds_of_the_Ga_that_was_there_in_r2scan": "O at 1.84, O at 1.89, O at 1.91, O at 1.93, O at 2.00 Å", "the_host_cells_atoms_by_number_of_bonds_in_r2scan": {"Ga": {"4": 17, "5": 22, "6": 3}, "O": {"2": 1, "3": 54, "4": 8}}, "structure_before_relaxing_made_from_the_r2scan_host": {"lattice_angstrom": [[10.882, 0.037, -0.084], [0.038, 10.499, -0.013], [-0.081, -0.012, 10.532]], "positions_angstrom": {"Ga1": [6.39, 2.27, 8.42], "Ga2": [7.03, 3.82, 4.78], "Ga3": [2.25, 4.35, 4.91], "Ga4": [0.13, 8.71, 8.74], "Ga5": [3.5, 2.39, 10.21], "Ga6": [4.71, 9.32, 2.86], "Ga7": [4.74, 5.57, 3.38], "Ga8": [6.81, 8.85, 5.44], "Ga9": [7.49, 9.39, 2.06], "Ga10": [9.65, 9.71, 4.56], "Ga11": [5.75, 0.45, 0.28], "Ga12": [3.3, 2.16, 6.96], "Ga13": [9.72, 4.22, 1.78], "Ga14": [6.18, 3.78, 1.15], "Ga15": [8.01, 6.52, 3.33], "Ga16": [10.08, 4.19, 5.67], "Ga17": [5.25, 7.58, 8.38], "Ga18": [0.63, 6.13, 3.08], "Ga19": [3.73, 9.44, 6.24], "Ga20": [4.33, 2.37, 3.46], "Ga21": [3.18, 7.29, 1.44], "Ga22": [5.77, 1.2, 5.47], "Ga23": [9.52, 2.74, 8.77], "Ga24": [3.07, 5.84, 9.56], "Ga25": [6.02, 7.25, 0.77], "Ga26": [4.87, 4.76, 6.8], "Ga27": [2.9, 10.19, 8.76], "Ga28": [0.58, 1.2, -0.06], "Ga29": [8.49, 0.08, 9.2], "Ga30": [8.65, 1.69, 1.49], "Ga31": [2.4, 0.4, 1.94], "Ga32": [0.32, 1.85, 3.88], "Ga33": [8.45, 7.88, 9.49], "Ga34": [7.88, 5.08, 9.71], "Ga35": [0.38, 5.89, -0.16], "Ga36": [10.35, 8.97, 1.28], "Ga37": [7.83, 6.4, 6.58], "Ga38": [0.29, 7.05, 6.09], "Ga39": [1.63, 9.01, 3.83], "Ga40": [1.24, 3.59, 8.26], "Ga41": [2.48, 4.13, 1.76], "O42": [3.3, 8.77, 4.62], "O43": [4.2, 0.75, 2.54], "O44": [6.68, 0.57, 9.2], "O45": [1.09, 10.23, 9.18], "O46": [3.31, 4.25, 0.1], "O47": [1.93, 6.86, 0.17], "O48": [5.47, 10.03, 6.07], "O49": [6.59, 7.87, 9.62], "O50": [7.78, 3.4, 8.97], "O51": [6.71, 4.86, 6.34], "O52": [6.95, 1.89, 6.66], "O53": [4.81, 3.92, 2.36], "O54": [4.06, 1.87, 5.28], "O55": [8.02, 7.46, 4.92], "O56": [10.19, 2.4, 2.28], "O57": [9.59, 5.05, 0.06], "O58": [0.23, 2.86, 9.76], "O59": [0.67, 10.34, 1.18], "O60": [6.36, 7.61, 6.83], "O61": [7.96, 3.42, 1.56], "O62": [9.43, 1.32, -0.16], "O63": [10.18, 0.94, 4.99], "O64": [4.86, 3.08, 7.71], "O65": [0.5, 3.53, 4.64], "O66": [2.97, 9.03, 2.12], "O67": [3.84, 8.72, 7.99], "O68": [7.64, 7.46, 1.82], "O69": [0.21, 8.63, 5.06], "O70": [11.5, 7.93, 2.47], "O71": [10.33, 7.66, 10.18], "O72": [4.34, 5.92, 8.11], "O73": [3.88, 0.43, 10.1], "O74": [8.68, 3.15, 5.12], "O75": [9.2, 9.07, 8.25], "O76": [1.01, 7.71, 7.57], "O77": [4.12, 4.98, 5.07], "O78": [0.69, 4.83, 1.65], "O79": [2.37, 3.75, 6.66], "O80": [9.24, 1.18, 7.84], "O81": [6.21, 2.33, 4.04], "O82": [9.22, -0.9, 2.78], "O83": [6.7, 5.23, 3.6], "O84": [2.81, 5.82, 2.65], "O85": [6.5, 5.37, 0.25], "O86": [10.45, 3.56, 7.34], "O87": [1.27, 6.02, 4.84], "O88": [5.7, 9.27, 1.15], "O89": [4.94, 7.18, 2.47], "O90": [2.6, 3.2, 3.38], "O91": [2.5, 2.25, 8.68], "O92": [1.51, 0.41, 3.61], "O93": [8.66, 9.34, 0.27], "O94": [6.35, 9.35, 3.68], "O95": [9.68, 5.94, 6.08], "O96": [2.8, 0.35, 7.02], "O97": [7.14, 0.73, 1.64], "O98": [4.34, 7.11, -0.1], "O99": [8.36, 6.29, 8.43], "O100": [9.62, 5.59, 3.08], "O101": [5.41, 2.44, 10.53], "O102": [2.17, 1.97, 0.94], "O103": [1.34, 5.28, 8.9], "O104": [8.18, 10.11, 5.59], "Mg105": [8.71, 1.4, 6.09]}}, "gap_in_hse06_ev": 3.75, "gap_in_r2scan_ev": 2.52, "levels": [{"charges": "0/−1", "above_valence_edge_in_hse06_ev": 0.96, "below_conduction_edge_in_hse06_ev": 2.79, "above_valence_edge_in_r2scan_ev": 0.28, "notes_on_hse06": ["Here the spin changes on the atoms beside the Mg, and hardly on the Mg itself."]}], "vertical_levels": [{"from_charge": "0", "to_charge": "−1", "above_valence_edge_in_hse06_ev": 2.81, "below_conduction_edge_in_hse06_ev": 0.95}], "states_in_hse06": [{"charge": "0", "unpaired_electrons": 1, "carriers": "on or beside the defect", "lowest_of_the_charges_tried_at_fermi_levels": "below 0.96 eV", "formation_energy_in_r2scan_ev": 0.52, "bonds_of_the_added_Mg": "O at 1.91, O at 1.95, O at 2.00, O at 2.00, O at 2.04 Å", "atoms_with_most_spin": [{"atom": "O80", "spin": 0.56, "from_the_added_atom_angstrom": 2.0, "bonds": "Ga at 1.87, Ga at 1.94, Mg at 1.95 Å"}, {"atom": "O52", "spin": 0.39, "from_the_added_atom_angstrom": 2.0, "bonds": "Ga at 1.86, Ga at 1.91, Mg at 2.04 Å"}], "other_minima": [{"uncorrected_energy_over_this_in_hse06_ev": -0.34, "unpaired_electrons": 1, "carriers": "some trapped elsewhere in the film"}, {"uncorrected_energy_over_this_in_hse06_ev": 0.27, "unpaired_electrons": 1}], "unpaired_electrons_tried_in_either_method": [1], "starts": {"HSE06": 4, "r²SCAN": 9}, "largest_force_ev_per_angstrom": 0.021, "relaxed_positions_of_atoms_that_moved_over_0.15_angstrom": {"Ga1": [6.32, 2.29, 8.59], "Ga11": [5.65, 0.45, 0.41], "Ga22": [5.87, 1.22, 5.61], "Ga29": [8.35, 0.03, 9.31], "O44": [6.57, 0.55, 9.3], "O52": [7.04, 1.93, 6.86], "O63": [10.32, 0.97, 4.9], "O74": [8.7, 3.27, 4.96], "O80": [8.88, 1.18, 7.83], "O86": [10.39, 3.41, 7.25], "Mg105": [8.79, 1.51, 5.91]}}, {"charge": "−1", "unpaired_electrons": 0, "lowest_of_the_charges_tried_at_fermi_levels": "above 0.96 eV", "formation_energy_in_r2scan_ev": 0.8, "correction_included_in_hse06_ev": 0.22, "bonds_of_the_added_Mg": "O at 1.92, O at 1.94, O at 1.97, O at 2.01, O at 2.09 Å", "unpaired_electrons_tried_in_either_method": [0], "starts": {"HSE06": 1, "r²SCAN": 9}, "largest_force_ev_per_angstrom": 0.036, "relaxed_positions_of_atoms_that_moved_over_0.15_angstrom": {"O42": [3.15, 8.66, 4.73]}}]}